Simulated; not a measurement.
{"formula": "BaNbF7", "space_group": "P2_1/m", "property": "spin–orbit splittings at the band edges", "method": {"name": "r²SCAN with spin–orbit coupling", "program": "dft", "known_error": "In our tests on 11 semiconductors with no atom heavier than tellurium, r²SCAN's split-off energies were typically 5% under the measured ones (in Carrier and Wei, arXiv:cond-mat/0403409), while its gaps are usually too narrow, and its spin splittings have had only one test against measurement (Sakano et al., arXiv:1205.3005)."}, "notes": ["The bands, and so the gap, were made self-consistent with spin–orbit coupling, with no atom moved.", "The crystal has an inversion, which with time reversal keeps every level twofold, so no band's spins are split.", "Coordinates of k are in the reciprocal axes of the conventional cell.", "The remaining notes are on the crystal's structure and ground state.", "The gap of a halide in r²SCAN is typically 25 to 35% too narrow, by our tests."], "caution": "The crystal's structure or ground state is in some doubt; see the notes after the results.", "values": {"r²SCAN_gap_without_the_coupling_eV": 5.44, "r²SCAN_gap_with_the_coupling_eV": 5.44, "valence_top_at": "Γ", "conduction_bottom_at": "zone-boundary point k = (0, 0, 0.5)", "valence_spin_splitting_meV": 0, "valence_spin_splitting_coefficient_α_eV_Å": 0, "conduction_spin_splitting_meV": 0, "conduction_spin_splitting_coefficient_α_eV_Å": 0}, "structure": {"cell": {"a": 4.989, "b": 7.508, "c": 7.003, "beta": 94.12}, "sites": [["Ba", "2e", 0.0343, 0.25, 0.313], ["Nb", "2e", 0.4566, 0.25, 0.7832], ["F", "2e", 0.1582, 0.25, 0.9426], ["F", "2e", 0.5787, 0.25, 0.5182], ["F", "2e", 0.6254, 0.25, 0.0447], ["F", "4f", 0.1967, 0.0797, 0.6466], ["F", "4f", 0.3336, 0.5364, 0.2112]], "relaxed_in": "r²SCAN", "starting_structure": "a guess, made by putting other elements into a known structure and scaling its cell"}, "ground_state": {"method": "r²SCAN", "program": "dft", "energy_above_hull_meV_per_atom": 8, "magnetic_order": "none"}, "notes_on_the_results": {"notes": ["Without the coupling, neither edge is a threefold level that lies clear of the other bands, so no split-off energy is given.", "The remaining notes are on the crystal's structure and ground state.", "The crystal lies 8 meV per atom above another structure of this formula, one built by analogy with a form of BaTaF₇, in space group Pa-3."]}, "run_times": {"this_property": ["r²SCAN+SOC single point with band energies (18 atoms, 45 k-points, with a search for the band edges over many further k-points): 11 s on 16 vCPUs (AMD EPYC)."]}}